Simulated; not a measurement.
{"formula": "SrMgPt2Ge2", "space_group": "P-3m1", "property": "band gap", "method": {"name": "HSE06, without phonons or spin–orbit coupling", "program": "dft", "known_error": "In our tests HSE06 closed several narrow gaps, of up to 0.3 eV, and an optical one of 0.75 eV. A zero can also be false where the real crystal has a lower symmetry."}, "values": {"band_gap_eV": 0.0, "band_gap_with_spin_orbit_eV": null}, "structure": {"cell": {"a": 4.345, "c": 7.362}, "sites": [["Sr", "1a", 0, 0, 0], ["Mg", "1b", 0, 0, 0.5], ["Pt", "2d", "1/3", "2/3", 0.3206], ["Ge", "2d", "1/3", "2/3", 0.6975]], "relaxed_in": "r²SCAN", "starting_structure": "a calculated one from the Alexandria database"}, "ground_state": {"method": "r²SCAN", "program": "dft", "energy_above_hull_meV_per_atom": 0, "band_gap_eV": 0.0, "band_gap_with_spin_orbit_eV": 0.0, "magnetic_order": "none"}, "notes_on_the_results": {"notes": ["HSE06 with spin–orbit coupling wasn't run, since so plain a metal would have no gap with it either."]}, "run_times": {"this_property": ["HSE06 single point with band energies (6 atoms, 144 k-points, bands at 5 k-points): 29 s on 16 vCPUs (AMD EPYC)."]}}